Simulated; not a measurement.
{"formula": "AgCrF4", "space_group": "P2_1/c", "property": "band gap", "method": {"name": "HSE06, without phonons or spin–orbit coupling", "program": "dft", "known_error": "In our tests on 44 magnetic insulators of 3d metals, HSE06 missed the measured gap, mostly an edge of absorption, by 0.7 eV on average, and was usually too wide."}, "notes": ["The least direct gap is taken within one spin.", "Excitations within a partly filled d shell can absorb light far below this gap.", "Coordinates of k are in the reciprocal axes of the conventional cell.", "The remaining notes are on the crystal's structure and ground state.", "r²SCAN+U can choose the wrong magnetic order, or give one to a crystal that really has none."], "caution": "The crystal's structure or ground state is in some doubt; see the notes after the results.", "structure": {"cell": {"a": 5.975, "b": 4.957, "c": 5.253, "beta": 97.3}, "sites": [["Ag", "2a", 0, 0, 0], ["Cr", "2d", 0.5, 0, 0.5], ["F", "4e", 0.2014, 0.1201, 0.4154], ["F", "4e", 0.4104, 0.8167, 0.7958]], "relaxed_in": "r²SCAN+U (U = 1 eV on Cr)", "starting_structure": "a calculated one, made by putting other elements into a structure from the Materials Project or the Crystallography Open Database and relaxing it with the learned potential PET-OMat"}, "values": {"band_gap_eV": 3.5, "gap_type": "indirect, but nearly direct", "valence_top_at": "Γ", "conduction_bottom_at": "zone-boundary point k = (0.5, 0, 0)", "least_direct_gap_eV": 3.51, "least_direct_gap_at": "Γ", "sizes_of_the_largest_moments_within_atomic_spheres_μB": {"Cr": 2.41}}, "ground_state": {"method": "r²SCAN+U", "program": "dft", "energy_above_hull_meV_per_atom": 13, "band_gap_eV": 1.89, "magnetic_order": "ferromagnetic", "kind_of_order_is_decided_in_this_method": false}, "notes_on_the_results": {"notes": ["Both edges belong to the majority spin.", "The remaining notes are on the crystal's structure and ground state.", "The crystal's relaxation moved far from the starting structure.", "The magnetic order is undecided, since the lowest states are too close to rank with confidence.", "The gap depends on the order: in r²SCAN+U and on the same k-points, another state, with opposed spins and no net moment, has a gap that is 0.44 eV wider."]}, "run_times": {"this_property": ["HSE06 single point with band energies (12 atoms, 54 k-points, bands at 7 k-points, spin-polarised): 47 s on 16 vCPUs (AMD EPYC)."]}}